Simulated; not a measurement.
{"formula": "YFeCoSi2", "space_group": "I-4m2", "property": "magnetocrystalline anisotropy and orbital moments", "method": {"name": "r²SCAN with spin–orbit coupling, in the projected form, by second variation, summed by tetrahedra", "program": "dft", "known_error": "On 20 ferromagnetic metals in our tests, given their measured structures and orders, it had the measured easy direction for 16 and the anisotropy constant within a factor of two for 10, but another order can reverse its sign. r²SCAN has no unique form for spins that can tilt. On 60 random magnets with small cells, in the DFT code but with smearing, older PAW data and coarser k-meshes, the spin–orbit part in its multicollinear form, which we trust less, differed from the projected form's by a median of 21%, and had the other sign for 6. In the projected form, second variation came within 10% of self-consistent runs for 56 of the 58 of those that had both."}, "notes": ["In the calculated order, spins are opposed in all of the Co–Fe pairs at 2.77 Å and in none of the Co–Co pairs at 3.92 Å. The real crystal's pattern can be another.", "The anisotropy is for 0 K, and includes the dipolar energy. We haven't tested the orbital moments against measurements.", "The remaining notes are on the crystal's structure and ground state.", "r²SCAN puts the magnetic metals Cr, Fe and Co too low in energy beside many of their compounds, so one that has been made can seem unstable, most of all where that element is among its competing phases."], "caution": "The crystal's structure or ground state is in some doubt; see the notes after the results.", "structure": {"cell": {"a": 3.921, "c": 9.548}, "sites": [["Y", "2a", 0, 0, 0], ["Fe", "2c", 0, 0.5, 0.25], ["Co", "2d", 0, 0.5, 0.75], ["Si", "4e", 0, 0, 0.3669]], "relaxed_in": "r²SCAN", "starting_structure": "a calculated one from the Open Quantum Materials Database"}, "values": {"anisotropy_constant_MJ_per_m3": 0.052, "anisotropy_energy_meV_per_magnetic_atom": 0.012, "easy_axis": "c", "direction_is_clear_of_the_k_point_error": true, "orbital_moments_μB": {"spins along c": {"Fe": 0.023, "Co": 0.033}, "spins along a": {"Fe": 0.039, "Co": 0.028}}}, "ground_state": {"method": "r²SCAN", "program": "dft", "energy_above_hull_meV_per_atom": 19, "magnetic_order": "ferrimagnetic", "kind_of_order_is_decided_in_this_method": false}, "notes_on_the_results": {"notes": ["Spin–orbit coupling is added to the collinear state by second variation. In r²SCAN the spin moments within atomic spheres are Fe 0.93, Co −0.60 μB. The magnetic atoms are taken to be those of Fe and Co.", "The easy axis is c. Spins at right angles to it, along a, cost 0.0118 meV per magnetic atom more, so K = 0.052 MJ/m³, to within about 0.006 from the k-points and how they are summed.", "In meV per magnetic atom, the energy along a less that along c is made of +0.0084 from spin–orbit coupling in second variation with smearing, +0.0011 from removing the smearing and +0.0023 from the dipolar fields between the atoms (without a sample's shape). Half the change in each element's spin–orbit energy is Y +0.0079, Fe −0.0031, Co +0.0038, Si −0.0001. That splits what two elements cause together equally between them, and would add up to the first part if second order were exact.", "Orbital moments are means over a site's atoms, projected on orthogonalised (Löwdin) atomic orbitals, in second variation, and positive where parallel to the atom's spin.", "The dipolar part is summed over the spin density of the run without spin–orbit coupling. It leaves out each atom's field on itself, taking an atom to be all the points that lie nearest to it. With touching spheres as the atoms, it would be +0.0018 meV per magnetic atom, in place of +0.0023.", "In its projected form, r²SCAN sees the spin density only along the direction that is being tested, so a tilt of the spins away from that direction has no exchange field.", "The moments in this calculation differ from the ground state's by up to 0.14 μB, so it may be in another electronic state, with another anisotropy.", "The finest k-mesh has 4,096 points. The directions' energies are summed on it by tetrahedra, which have no smearing but converge more slowly with the k-mesh. The density, the spin and orbital moments and the elements' shares have a Gaussian smearing of 0.1 eV. The PAW data and the cutoff, of 561 eV, are the defaults of the DFT code.", "The remaining notes are on the crystal's structure and ground state.", "DFT often gives a metal weak moments that the real one lacks, so this one's may not be real."]}, "run_times": {"this_property": ["r²SCAN single point (5 atoms, 512 k-points, spin-polarised): 23 s on 4 vCPUs (Intel Xeon).", "NumPy and SciPy, dipolar sum over the spin density: 2 s on 4 vCPUs (Intel Xeon).", "r²SCAN single point with force-theorem magnetic anisotropy, continued from the converged state, 2 runs (5 atoms, 512 k-points, spin-polarised): 40 s and 1.7 min (4,096-point k-mesh for the non-self-consistent bands) on 4 vCPUs (Intel Xeon).", "Together these used 11 vCPU-minutes."]}}